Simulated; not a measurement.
{"material": "Ag(111) on MoB₂(10−14) (rhombohedral MoB₂ structure)", "family": "metal films on borides", "design": {"metal": "Ag(111)", "substrate": "MoB2(10-14)"}, "interface": "Ag(111) on MoB₂(10−14) (rhombohedral MoB₂ structure)", "metal_structure": "fcc", "model": "A clean film on a clean face, at 0 K. It is strained to a common cell with at least six of its atoms to a layer, and never to a smaller one or a multiple of that, even where the two lattices match, so it usually meets the face at many different sites. The work of adhesion is the work to part them, or twice the metal's surface energy if that is less. The contact angle follows from it by the Young–Dupré equation.", "method": "r²SCAN+rVV10 with PAW at 450 eV, in the DFT code. The learned potential PET-MAD searched for the face's reconstruction and the film's placing, and DFT relaxed the lowest that it found, with the ceramic's lower half held and the film's outer layers rigid. There is no dipole correction. Each material's crystal and surface energy, and an insulator's band edges, were calculated once beforehand, and aren't among this design's timed runs.", "check_against_measurements": {"summary": "The work of adhesion was compared with published wetting, mostly read at second hand (Samsonov 1973, Passerone 2006 and 2007, and others). Nearly all is of liquid drops, whose works were divided by 0.78, the median ratio of the liquids' measured tensions to the calculated surface energies. On 18 pairs, changes were 1.21 J/m² off, against 1.36 for predicting none. All 18 were calculated to wet fully, though 13 were measured at over 90°, perhaps on oxidised faces. Each value is then twice the metal's surface energy, whatever the substrate. With one disputed pair, Cu on TiB₂, the method is no better than predicting no change. The height is unchecked. Those pairs are all on TiB₂, ZrB₂ and HfB₂, so the other borides are unchecked, as are films of Sb, Bi and compounds.", "properties": {"work of adhesion": {"bar": "missed, with an error in a change of 1.21 J/m² where at most 0.45 was allowed, and 55% of signs right where 80% were needed", "least_change_taken_as_resolved": "1.3 J/m²"}}}, "known_limit": "The work to part is the strained film's, while the metal's surface energy is the unstrained one. The contact angle, the cap on the work of adhesion and any interface energy therefore mix the two, and may be biased where the strain changes the film's area by over 5%, as it does in this cell. The size of that bias wasn't calculated.", "work_of_adhesion_J_per_m2": 2.27, "work_to_part_J_per_m2": 2.27, "work_to_part_before_sides_relax_J_per_m2": 2.53, "work_to_part_by_PET_MAD_J_per_m2": 1.62, "given_back_as_sides_relax_J_per_m2": {"film": 0.14, "ceramic": 0.11}, "contact_angle_degrees": 34, "metal_surface_energy_J_per_m2": 1.24, "ceramic_surface_energy_mean_of_both_faces_J_per_m2": 2.72, "first_layer_above_highest_ceramic_atom_angstrom": 2.11, "first_layer_to_nearest_ceramic_atom": {"Ag–B": {"least_angstrom": 2.31, "mean_angstrom": 2.59, "film_atoms": 14, "film_atoms_near_the_least": 10, "near_means_within_angstrom": 0.35}, "Ag–Mo": {"least_angstrom": 2.72, "mean_angstrom": 2.99, "film_atoms": 14, "film_atoms_near_the_least": 10, "near_means_within_angstrom": 0.35}}, "in_the_top_angstrom_of_a_cell_of_the_bare_face": "4 B and 2 Mo", "area_angstrom2": 93.5, "film_principal_strains": [-0.0154, -0.0564], "angle_as_laid_between_film_shortest_in_plane_bond_and_face_shortest_repeat_degrees": 23.3, "k_mesh": [3, 3, 1], "crystals": ["MoB₂ is indexed in R-3m, with a = 3.010 Å, c = 20.848 Å, as DFT relaxed it. It started from the Materials Project's entry mp-2331, which PET-MAD relaxed first."], "structure_relaxed_by_PET_MAD": {"cell_angstrom": [[-9.419, 2.806, 0.0], [-5.071, -8.419, 0.0], [0.0, 0.0, 28.384]], "elements": ["B", "B", "B", "B", "Mo", "Mo", "Mo", "Mo", "B", "B", "B", "B", "B", "B", "B", "B", "Mo", "Mo", "Mo", "Mo", "B", "B", "B", "B", "B", "B", "B", "B", "Mo", "Mo", "Mo", "Mo", "B", "B", "B", "B", "B", "B", "B", "B", "Mo", "Mo", "Mo", "Mo", "B", "B", "B", "B", "B", "B", "B", "B", "Mo", "Mo", "Mo", "Mo", "B", "B", "B", "B", "B", "B", "B", "B", "Mo", "Mo", "Mo", "Mo", "B", "B", "B", "B", "B", "B", "B", "B", "Mo", "Mo", "Mo", "Mo", "B", "B", "B", "B", "B", "B", "B", "B", "Mo", "Mo", "Mo", "Mo", "B", "B", "B", "B", "Ag", "Ag", "Ag", "Ag", "Ag", "Ag", "Ag", "Ag", "Ag", "Ag", "Ag", "Ag", "Ag", "Ag", "Ag", "Ag", "Ag", "Ag", "Ag", "Ag", "Ag", "Ag", "Ag", "Ag", "Ag", "Ag", "Ag", "Ag", "Ag", "Ag", "Ag", "Ag", "Ag", "Ag", "Ag", "Ag", "Ag", "Ag", "Ag", "Ag", "Ag", "Ag", "Ag", "Ag", "Ag", "Ag", "Ag", "Ag", "Ag", "Ag", "Ag", "Ag", "Ag", "Ag", "Ag", "Ag"], "positions_angstrom": [[-7.903, -6.287, 5.642], [-1.745, -0.674, 5.642], [-8.99, -3.481, 5.642], [-10.077, -0.674, 5.642], [-6.874, -4.276, 5.605], [-5.787, -7.082, 5.605], [-7.961, -1.469, 5.605], [-9.048, 1.337, 5.605], [-6.899, 0.556, 5.5], [-5.812, -2.251, 5.5], [-13.057, -5.057, 5.5], [-4.725, -5.057, 5.5], [-12.026, -6.271, 6.03], [-5.867, -0.658, 6.03], [-13.113, -3.465, 6.03], [-4.78, -3.465, 6.03], [-4.857, 1.346, 6.47], [-3.77, -1.46, 6.47], [-11.016, -4.266, 6.47], [-2.683, -4.266, 6.47], [-8.827, -5.031, 6.341], [-2.668, 0.582, 6.341], [-9.914, -2.225, 6.341], [-1.581, -2.225, 6.341], [-7.509, -4.522, 7.714], [-6.422, -7.328, 7.714], [-8.596, -1.716, 7.714], [-9.683, 1.091, 7.714], [-7.469, 0.335, 7.805], [-6.382, -2.472, 7.805], [-13.627, -5.278, 7.805], [-5.295, -5.278, 7.805], [-11.429, -6.041, 7.842], [-5.271, -0.428, 7.842], [-12.516, -3.234, 7.842], [-4.184, -3.234, 7.842], [-5.455, 1.115, 8.647], [-4.368, -1.692, 8.647], [-11.613, -4.498, 8.647], [-3.281, -4.498, 8.647], [-9.373, -5.244, 8.709], [-3.214, 0.369, 8.709], [-10.46, -2.438, 8.709], [-2.128, -2.438, 8.709], [-7.143, -5.994, 8.776], [-0.985, -0.382, 8.776], [-8.23, -3.188, 8.776], [-9.317, -0.382, 8.776], [-8.042, 0.11, 10.056], [-6.956, -2.696, 10.058], [-14.2, -5.502, 10.052], [-5.869, -5.503, 10.054], [-11.974, -6.251, 10.133], [-5.817, -0.64, 10.137], [-13.058, -3.448, 10.132], [-4.732, -3.444, 10.135], [-9.738, -7.001, 10.201], [-3.584, -1.389, 10.203], [-10.822, -4.195, 10.201], [-11.914, -1.389, 10.201], [-9.943, -5.468, 11.011], [-3.789, 0.144, 11.009], [-11.029, -2.66, 11.005], [-2.701, -2.661, 11.005], [-7.715, -6.219, 11.056], [-1.558, -0.601, 11.045], [-8.803, -3.413, 11.058], [-9.89, -0.604, 11.052], [-8.773, 1.442, 11.113], [-7.688, -1.368, 11.122], [-5.512, -6.977, 11.112], [-6.604, -4.171, 11.118], [-7.479, 1.949, 12.431], [-6.397, -0.87, 12.444], [-4.221, -6.487, 12.43], [-5.32, -3.677, 12.432], [-5.294, 1.173, 12.427], [-4.208, -1.639, 12.439], [-11.446, -4.43, 12.428], [-3.121, -4.442, 12.42], [-9.285, -5.221, 12.681], [-3.122, 0.401, 12.664], [-10.348, -2.392, 12.655], [-2.028, -2.4, 12.649], [-8.357, -6.478, 13.402], [-2.176, -0.85, 13.333], [-9.413, -3.653, 13.357], [-10.514, -0.825, 13.368], [-7.236, -4.442, 13.262], [-6.141, -7.24, 13.246], [-8.321, -1.585, 13.279], [-9.404, 1.21, 13.252], [-7.232, 0.434, 13.26], [-6.143, -2.397, 13.304], [-13.376, -5.186, 13.298], [-5.07, -5.196, 13.248], [-10.219, 0.014, 15.774], [-12.954, -0.43, 15.161], [-13.81, -3.041, 15.393], [-9.459, 2.737, 15.734], [-14.906, 1.544, 15.297], [-15.652, -1.0, 15.813], [-16.564, -3.584, 15.746], [-12.146, 2.14, 15.566], [-17.645, 0.884, 15.979], [-18.515, -1.616, 15.62], [-14.193, 4.164, 15.425], [-11.034, -2.503, 15.091], [-21.269, -2.268, 15.406], [-16.906, 3.49, 15.555], [-8.95, 1.246, 18.093], [-11.722, 0.654, 18.078], [-12.453, -1.929, 17.64], [-13.246, -4.533, 18.043], [-13.688, 2.66, 17.909], [-14.406, 0.052, 18.062], [-15.178, -2.572, 18.11], [-10.952, 3.259, 18.105], [-16.373, 2.061, 18.12], [-17.179, -0.596, 18.22], [-18.014, -3.159, 18.098], [-19.192, 1.439, 18.202], [-19.967, -1.134, 17.968], [-15.655, 4.676, 17.931], [-7.74, 2.306, 20.531], [-10.483, 1.705, 20.531], [-11.26, -0.901, 20.531], [-12.036, -3.507, 20.531], [-12.45, 3.709, 20.531], [-13.226, 1.103, 20.531], [-14.002, -1.503, 20.531], [-14.779, -4.109, 20.531], [-15.193, 3.108, 20.531], [-15.969, 0.502, 20.531], [-16.745, -2.104, 20.531], [-17.936, 2.507, 20.531], [-18.712, -0.099, 20.531], [-19.488, -2.705, 20.531], [-10.086, 0.168, 22.884], [-12.829, -0.434, 22.884], [-13.606, -3.04, 22.884], [-9.31, 2.774, 22.884], [-14.796, 1.571, 22.884], [-15.572, -1.035, 22.884], [-16.349, -3.641, 22.884], [-12.053, 2.172, 22.884], [-17.539, 0.97, 22.884], [-18.315, -1.636, 22.884], [-14.02, 4.177, 22.884], [-10.863, -2.438, 22.884], [-21.058, -2.238, 22.884], [-16.763, 3.576, 22.884]]}, "structure_relaxed_by_DFT": {"cell_angstrom": [[-9.419, 2.806, 0.0], [-5.071, -8.419, 0.0], [0.0, 0.0, 28.384]], "elements": ["B", "B", "B", "B", "Mo", "Mo", "Mo", "Mo", "B", "B", "B", "B", "B", "B", "B", "B", "Mo", "Mo", "Mo", "Mo", "B", "B", "B", "B", "B", "B", "B", "B", "Mo", "Mo", "Mo", "Mo", "B", "B", "B", "B", "B", "B", "B", "B", "Mo", "Mo", "Mo", "Mo", "B", "B", "B", "B", "B", "B", "B", "B", "Mo", "Mo", "Mo", "Mo", "B", "B", "B", "B", "B", "B", "B", "B", "Mo", "Mo", "Mo", "Mo", "B", "B", "B", "B", "B", "B", "B", "B", "Mo", "Mo", "Mo", "Mo", "B", "B", "B", "B", "B", "B", "B", "B", "Mo", "Mo", "Mo", "Mo", "B", "B", "B", "B", "Ag", "Ag", "Ag", "Ag", "Ag", "Ag", "Ag", "Ag", "Ag", "Ag", "Ag", "Ag", "Ag", "Ag", "Ag", "Ag", "Ag", "Ag", "Ag", "Ag", "Ag", "Ag", "Ag", "Ag", "Ag", "Ag", "Ag", "Ag", "Ag", "Ag", "Ag", "Ag", "Ag", "Ag", "Ag", "Ag", "Ag", "Ag", "Ag", "Ag", "Ag", "Ag", "Ag", "Ag", "Ag", "Ag", "Ag", "Ag", "Ag", "Ag", "Ag", "Ag", "Ag", "Ag", "Ag", "Ag"], "positions_angstrom": [[-7.903, -6.287, 5.642], [-1.745, -0.674, 5.642], [-8.99, -3.481, 5.642], [-10.077, -0.674, 5.642], [-6.874, -4.276, 5.605], [-5.787, -7.082, 5.605], [-7.961, -1.469, 5.605], [-9.048, 1.337, 5.605], [-6.899, 0.556, 5.5], [-5.812, -2.251, 5.5], [-13.057, -5.057, 5.5], [-4.725, -5.057, 5.5], [-12.026, -6.271, 6.03], [-5.867, -0.658, 6.03], [-13.113, -3.465, 6.03], [-4.78, -3.465, 6.03], [-4.857, 1.346, 6.47], [-3.77, -1.46, 6.47], [-11.016, -4.266, 6.47], [-2.683, -4.266, 6.47], [-8.827, -5.031, 6.341], [-2.668, 0.582, 6.341], [-9.914, -2.225, 6.341], [-1.581, -2.225, 6.341], [-7.509, -4.522, 7.714], [-6.422, -7.328, 7.714], [-8.596, -1.716, 7.714], [-9.683, 1.091, 7.714], [-7.469, 0.335, 7.805], [-6.382, -2.472, 7.805], [-13.627, -5.278, 7.805], [-5.295, -5.278, 7.805], [-11.429, -6.041, 7.842], [-5.271, -0.428, 7.842], [-12.516, -3.234, 7.842], [-4.184, -3.234, 7.842], [-5.455, 1.115, 8.647], [-4.368, -1.692, 8.647], [-11.613, -4.498, 8.647], [-3.281, -4.498, 8.647], [-9.373, -5.244, 8.709], [-3.214, 0.369, 8.709], [-10.46, -2.438, 8.709], [-2.128, -2.438, 8.709], [-7.143, -5.994, 8.776], [-0.985, -0.382, 8.776], [-8.23, -3.188, 8.776], [-9.317, -0.382, 8.776], [-8.061, 0.104, 10.042], [-6.977, -2.704, 10.041], [-14.22, -5.51, 10.037], [-5.892, -5.513, 10.039], [-11.98, -6.255, 10.129], [-5.824, -0.644, 10.128], [-13.067, -3.451, 10.126], [-4.738, -3.449, 10.128], [-9.758, -7.007, 10.192], [-3.601, -1.396, 10.19], [-10.841, -4.202, 10.192], [-11.932, -1.396, 10.19], [-9.95, -5.469, 10.993], [-3.794, 0.143, 10.987], [-11.035, -2.663, 10.984], [-2.706, -2.664, 10.982], [-7.735, -6.226, 11.026], [-1.576, -0.612, 11.012], [-8.818, -3.418, 11.031], [-9.908, -0.611, 11.021], [-8.775, 1.442, 11.099], [-7.692, -1.37, 11.104], [-5.517, -6.981, 11.095], [-6.608, -4.176, 11.099], [-7.492, 1.952, 12.422], [-6.407, -0.874, 12.422], [-4.232, -6.5, 12.409], [-5.33, -3.682, 12.407], [-5.282, 1.177, 12.407], [-4.198, -1.636, 12.41], [-11.436, -4.426, 12.41], [-3.118, -4.439, 12.393], [-9.282, -5.218, 12.671], [-3.12, 0.404, 12.649], [-10.346, -2.388, 12.638], [-2.03, -2.402, 12.64], [-8.34, -6.471, 13.38], [-2.158, -0.841, 13.302], [-9.403, -3.646, 13.34], [-10.49, -0.814, 13.343], [-7.236, -4.438, 13.243], [-6.136, -7.24, 13.238], [-8.318, -1.586, 13.256], [-9.404, 1.211, 13.233], [-7.243, 0.428, 13.241], [-6.159, -2.407, 13.266], [-13.383, -5.187, 13.314], [-5.083, -5.2, 13.216], [-10.24, 0.028, 15.741], [-12.99, -0.383, 15.062], [-13.837, -2.992, 15.351], [-9.47, 2.766, 15.672], [-14.923, 1.614, 15.186], [-15.668, -0.92, 15.772], [-16.569, -3.523, 15.695], [-12.157, 2.17, 15.539], [-17.66, 0.942, 15.961], [-18.534, -1.553, 15.613], [-14.184, 4.218, 15.363], [-11.084, -2.479, 15.044], [-21.283, -2.246, 15.328], [-16.916, 3.518, 15.525], [-8.958, 1.269, 18.024], [-11.728, 0.687, 18.027], [-12.467, -1.89, 17.564], [-13.259, -4.505, 17.97], [-13.699, 2.694, 17.852], [-14.411, 0.086, 18.006], [-15.182, -2.538, 18.041], [-10.962, 3.292, 18.027], [-16.375, 2.082, 18.075], [-17.189, -0.578, 18.152], [-18.032, -3.132, 18.027], [-19.211, 1.462, 18.149], [-19.991, -1.106, 17.931], [-15.669, 4.703, 17.862], [-7.744, 2.311, 20.438], [-10.487, 1.71, 20.438], [-11.263, -0.896, 20.438], [-12.04, -3.502, 20.438], [-12.454, 3.714, 20.438], [-13.23, 1.109, 20.438], [-14.006, -1.497, 20.438], [-14.782, -4.103, 20.438], [-15.197, 3.113, 20.438], [-15.973, 0.507, 20.438], [-16.749, -2.099, 20.438], [-17.94, 2.512, 20.438], [-18.716, -0.094, 20.438], [-19.492, -2.7, 20.438], [-10.09, 0.173, 22.791], [-12.833, -0.428, 22.791], [-13.609, -3.034, 22.791], [-9.314, 2.779, 22.791], [-14.8, 1.576, 22.791], [-15.576, -1.03, 22.791], [-16.352, -3.636, 22.791], [-12.057, 2.178, 22.791], [-17.543, 0.975, 22.791], [-18.319, -1.631, 22.791], [-14.024, 4.182, 22.791], [-10.866, -2.433, 22.791], [-21.062, -2.232, 22.791], [-16.767, 3.581, 22.791]]}, "run_times": ["search of a film's placings with PET-MAD (152 atoms): 114 s on 16 vCPUs (AMD EPYC).", "r²SCAN+rVV10 relaxation of a slab, 5 runs (56 to 152 atoms): 58 to 599 s each on 16 vCPUs (AMD EPYC, Intel Xeon)."]}